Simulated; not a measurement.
{"what": "Decomposition of CH2CHNH2 in the gas", "formula": "C2H5N", "about": "The first step by which one uncharged molecule falls into two, in the gas, which competes with atomic layer deposition. Routes of several steps, chains of radicals, reactions between molecules and those on surfaces weren't searched, and any of them can be far faster. The molecule is a precursor, a co-reactant or a possible by-product of a cycle that deposits a conductor, and may never have been made. Formulas show which atoms are joined, and no multiple bonds.", "method": {"program": "The DFT code, in Gaussian basis sets, with all electrons and scalar relativity (X2C), but for the values that are marked as in plane waves.", "search": "The learned potential OrbMol-v2 searched each species' shapes, conformers and spins. It also ranked the breaking of every bond outside a ring, and the usual eliminations, in which an atom or group moves through a ring of up to six to another that then leaves. It sought the saddles of up to six with low products. DFT followed the loss of each ligand from a metal, and what the potential found likeliest of the rest. Retro-ene steps, those that break two bonds of a ring, and most within one alkyl group weren't searched.", "structures": "The lowest few forms of each low spin, and the saddles, were relaxed in PBE0-D3(BJ), which also gave the harmonic vibrations. That used x2c-TZVPPall on C and H, and the energies' basis on other atoms.", "energies": "Single points on those structures, each with a search for lower electronic states, in x2c-TZVPPall (quadruple zeta from K on) with added diffuse functions, and with no counterpoise correction. Open shells are unrestricted, and so is a singlet where that lowers it. Each species has the spin that is lowest in ωB97M-V, which is the main method, and a saddle has the molecule's. ωB97M(2) is a double hybrid, which can fail badly for a partly filled d shell.", "CCSD(T)": "On restricted Hartree–Fock orbitals, in x2c-TZVPPall, plus MP2's change on going to x2c-QZVPPall with added diffuse functions. Hf to Hg instead have cc-pwCVTZ-PP and cc-pwCVQZ-PP, with core potentials. The valence is correlated, with any shells just under it. It isn't extrapolated to a complete basis.", "plane_waves": "Four functionals that are used on metals' surfaces are shown for comparison, and enter no rate. They are PAW single points on the same structures and spins, with 10 Å or more between periodic images, and cutoffs centred on 510 or 570 eV. RPBE has no dispersion, and optB88-vdW is close kin to rev-vdW-DF2, so their agreement shows little.", "thermal_terms": "An ideal gas of rigid rotors with unscaled harmonic vibrations, in one conformer. The entropy of modes under about 100 cm⁻¹ is damped by Grimme's formula. All the methods share these terms, and the spin–orbit shift.", "charges_and_bond_orders": "Intrinsic charges come from the DFT code's own form of intrinsic atomic orbitals, and bond orders are Wiberg–Mayer indices in similar orbitals.", "rates": "A channel with a saddle has transition-state theory's rate, with no tunnelling. One without is a rough ceiling, as no path was calculated: the equilibrium constant, times the rate at which its products would rejoin at every collision of hard spheres 5 Å across. That ceiling and kT/h cap every channel. A barrier to rejoining, a change of spin or the need to line up can make the real rate lower by powers of ten. Each is then slowed to 100 Pa of N2 by Lindemann and Hinshelwood's formula, with strong collisions and harmonic states. They're forward rates alone, and an error of 10 kJ/mol changes one 8-fold at 300 °C. The shared entropies' error can be tenfold too, and isn't in the spread."}, "check_against_measurements": "On 36 measured main-group bond enthalpies (nearly all to H, halogens or alkyls, and none of them to Ga or In), ωB97M-V is off by a mean of 10 kJ/mol (3.1%), and passes the marks that were set beforehand. Against 5 measured rates of silanes' and aluminium alkyls' eliminations at high pressure, the rates were off by a mean factor of 18.1 in ωB97M-V, 19.8 in PBE0-D3(BJ) and 86.0 in r²SCAN-D4. As free-energy barriers, in ωB97M-V, 8 differences between them of over 0.2 eV (0.68 on average) were 29% off, and 100% had the right sign. So ωB97M-V missed our pass mark (tenfold, with differences under 50% off and 85% right in sign). No transition metal's rate was checked, nor the slowing at low pressure.", "searched": {"starts_of_the_molecule": 32, "channels_ranked_by_the_learned_potential": 7, "saddles_sought": 2, "saddles_that_it_found": 0}, "doubts": ["A molecule with a ring or a multiple bond often falls apart fastest by a shift of hydrogen, a retro-ene step or its ring's opening, which the total lacks.", "Some of these results are doubtful; see the notes after them."], "channels": [{"reaction": "CH2CHNH2 → CH2CHNH + H", "how": "a covalent bond breaks", "products_less_the_molecule": {"enthalpy_at_298_K_kJ_per_mol": {"ωB97M-V": 371.4, "PBE0-D3(BJ)": 360.0, "r²SCAN-D4": 351.4, "ωB97M(2)": 373.0, "CCSD(T)": 368.7}, "agreement": "They agree on its sign, and span 22 kJ/mol, or 6% of ωB97M-V's.", "the_same_in_plane_waves": {"rev-vdW-DF2": 368.7, "r²SCAN+rVV10": 351.2, "optB88-vdW": 362.0, "RPBE": 343.4}, "PBE0-D3(BJ)_entropy_at_298_K_and_1_bar_J_per_mol_K": 109}, "ceiling_on_the_forward_rate_at_300_°C": {"log10_per_s_in_100_Pa_of_N2": {"ωB97M-V": -17.5, "PBE0-D3(BJ)": -16.5, "r²SCAN-D4": -15.7, "ωB97M(2)": -17.7, "CCSD(T)": -17.3}, "in_ωB97M-V": {"at_high_pressure": {"log10_per_s": -17.5, "Arrhenius_energy_kJ_per_mol": 373, "log10_of_the_prefactor_per_s": 16.4}, "log10_of_the_share_of_10_Pa_of_this_reactant_that_this_step_alone_would_split_at_equilibrium": -12.0}}}, {"reaction": "CH2CHNH2 → CH2CH + NH2", "how": "a covalent bond breaks", "products_less_the_molecule": {"enthalpy_at_298_K_kJ_per_mol": {"ωB97M-V": 432.9, "PBE0-D3(BJ)": 428.3, "r²SCAN-D4": 405.4, "ωB97M(2)": 435.3, "CCSD(T)": 421.5}, "agreement": "They agree on its sign, and span 30 kJ/mol, or 7% of ωB97M-V's.", "the_same_in_plane_waves": {"rev-vdW-DF2": 434.2, "r²SCAN+rVV10": 407.3, "optB88-vdW": 422.9, "RPBE": 398.4}, "PBE0-D3(BJ)_entropy_at_298_K_and_1_bar_J_per_mol_K": 163}, "ceiling_on_the_forward_rate_at_300_°C": {"log10_per_s_in_100_Pa_of_N2": {"ωB97M-V": -21.2, "PBE0-D3(BJ)": -20.8, "r²SCAN-D4": -18.9, "ωB97M(2)": -21.4, "CCSD(T)": -20.2}, "in_ωB97M-V": {"at_high_pressure": {"log10_per_s": -20.8, "Arrhenius_energy_kJ_per_mol": 432, "log10_of_the_prefactor_per_s": 18.6}, "log10_of_the_share_of_10_Pa_of_this_reactant_that_this_step_alone_would_split_at_equilibrium": -13.4}}}, {"reaction": "CH2CHNH2 → C2H2 + NH3", "how": "an elimination", "products_less_the_molecule": {"enthalpy_at_298_K_kJ_per_mol": {"ωB97M-V": 139.4, "PBE0-D3(BJ)": 165.3, "r²SCAN-D4": 156.3, "ωB97M(2)": 133.0, "CCSD(T)": 127.4}, "agreement": "They agree on its sign, and span 38 kJ/mol, or 27% of ωB97M-V's.", "the_same_in_plane_waves": {"rev-vdW-DF2": 152.3, "r²SCAN+rVV10": 158.5, "optB88-vdW": 147.9, "RPBE": 133.2}, "PBE0-D3(BJ)_entropy_at_298_K_and_1_bar_J_per_mol_K": 126}, "saddle": "In 48 tries the learned potential found no saddle that joins these, which doesn't show that there is none. It has no rate."}, {"reaction": "CH2CHNH2 → CH2CNH + H2", "how": "an elimination", "products_less_the_molecule": {"enthalpy_at_298_K_kJ_per_mol": {"ωB97M-V": 131.4, "PBE0-D3(BJ)": 142.0, "r²SCAN-D4": 125.1, "ωB97M(2)": 132.9, "CCSD(T)": 131.6}, "agreement": "They agree on its sign, and span 17 kJ/mol, or 13% of ωB97M-V's.", "the_same_in_plane_waves": {"rev-vdW-DF2": 113.6, "r²SCAN+rVV10": 126.2, "optB88-vdW": 109.4, "RPBE": 103.4}, "PBE0-D3(BJ)_entropy_at_298_K_and_1_bar_J_per_mol_K": 114}, "saddle": "In 48 tries the learned potential found no saddle that joins these, which doesn't show that there is none. It has no rate."}], "these_channels_together": {"conditions": "10 Pa of the vapour in 100 Pa of N2. In ωB97M-V at 300 °C the fastest is CH2CHNH2 → CH2CHNH + H, which has only a ceiling. It's for single molecules, with no oligomer counted.", "fastest_of_them_at_300_°C": "the same in every method", "log10_of_the_ceiling_on_the_forward_rate_per_s": {"100 °C": {"ωB97M-V": -35.7, "PBE0-D3(BJ)": -34.1, "r²SCAN-D4": -32.9, "ωB97M(2)": -35.9, "CCSD(T)": -35.3}, "200 °C": {"ωB97M-V": -24.7, "PBE0-D3(BJ)": -23.4, "r²SCAN-D4": -22.5, "ωB97M(2)": -24.9, "CCSD(T)": -24.4}, "300 °C": {"ωB97M-V": -17.5, "PBE0-D3(BJ)": -16.5, "r²SCAN-D4": -15.7, "ωB97M(2)": -17.7, "CCSD(T)": -17.3}, "400 °C": {"ωB97M-V": -12.5, "PBE0-D3(BJ)": -11.6, "r²SCAN-D4": -11.0, "ωB97M(2)": -12.6, "CCSD(T)": -12.3}}, "spread_across_methods_in_powers_of_ten": {"100 °C": 3.0, "200 °C": 2.4, "300 °C": 1.9, "400 °C": 1.6}, "°C_at_which_the_ceiling_on_the_forward_rate_reaches_0.01_per_s": {"ωB97M-V": "over 800", "PBE0-D3(BJ)": 780, "r²SCAN-D4": 755, "ωB97M(2)": "over 800", "CCSD(T)": 800}, "°C_at_which_CH2CHNH2 → CH2CHNH + H_alone_would_split_1%_of_10_Pa_of_its_reactant_at_equilibrium": {"ωB97M-V": "over 800", "PBE0-D3(BJ)": "over 800", "r²SCAN-D4": "over 800", "ωB97M(2)": "over 800", "CCSD(T)": "over 800"}}, "species": [{"species": "CH2CHNH2", "spin_in_ωB97M-V": "singlet", "in_PBE0-D3(BJ)": {"bond_lengths_Å": {"C–H": [1.08, 1.09], "C–C": [1.33], "C–N": [1.38], "N–H": [1.0, 1.01]}, "dipole_moment_D": 1.59, "highest_filled_level_eV": -6.06, "orbital_gap_eV": 5.85, "zero_point_energy_kJ_per_mol": 181.5, "entropy_at_298_K_J_per_mol_K": 266, "atoms_Å": "C 0.000 0.000 0.000; H -0.462 0.500 0.838; H -0.613 -0.674 -0.588; C 1.277 0.233 -0.298; H 1.857 0.919 0.312; N 1.974 -0.262 -1.383; H 1.559 -1.053 -1.847; H 2.966 -0.364 -1.259"}}, {"species": "CH2CHNH", "spin_in_ωB97M-V": "doublet", "in_PBE0-D3(BJ)": {"bond_lengths_Å": {"C–H": [1.08, 1.09], "C–C": [1.39], "C–N": [1.31], "N–H": [1.02]}, "atoms_Å": "C 0.000 0.000 0.000; H -0.275 -0.179 -1.031; H 0.698 0.793 0.231; C -0.551 -0.794 1.003; H -0.250 -0.586 2.034; N -1.394 -1.749 0.711; H -1.694 -2.225 1.560"}}, {"species": "H", "spin_in_ωB97M-V": "doublet"}, {"species": "CH2CH", "spin_in_ωB97M-V": "doublet", "in_PBE0-D3(BJ)": {"bond_lengths_Å": {"C–H": [1.08, 1.09], "C–C": [1.3]}, "atoms_Å": "C 0.000 0.000 0.000; H -0.295 -0.406 0.955; C 0.693 -0.365 -1.039; H 0.829 0.285 -1.900; H 1.172 -1.344 -1.094"}}, {"species": "NH2", "spin_in_ωB97M-V": "doublet", "in_PBE0-D3(BJ)": {"bond_lengths_Å": {"N–H": [1.03]}, "atoms_Å": "N 0.000 0.000 0.000; H 0.646 0.150 -0.782; H -0.129 -1.017 0.002"}}, {"species": "C2H2", "spin_in_ωB97M-V": "singlet", "in_PBE0-D3(BJ)": {"bond_lengths_Å": {"C–H": [1.06], "C–C": [1.2]}, "atoms_Å": "C 0.000 0.000 0.000; H 0.705 0.551 0.575; C -0.793 -0.620 -0.647; H -1.498 -1.171 -1.223"}}, {"species": "NH3", "spin_in_ωB97M-V": "singlet", "in_PBE0-D3(BJ)": {"bond_lengths_Å": {"N–H": [1.01]}, "atoms_Å": "N 0.000 0.000 0.000; H 0.596 0.216 -0.789; H -0.093 -1.007 0.032; H -0.916 0.374 -0.212"}}, {"species": "CH2CNH", "spin_in_ωB97M-V": "singlet", "in_PBE0-D3(BJ)": {"bond_lengths_Å": {"C–H": [1.08], "C–C": [1.3], "C–N": [1.22], "N–H": [1.02]}, "atoms_Å": "C 0.000 0.000 0.000; H 0.925 0.559 -0.013; H -0.065 -0.912 0.576; C -1.037 0.432 -0.663; N -1.966 0.773 -1.373; H -2.647 1.400 -0.952"}}, {"species": "H2", "spin_in_ωB97M-V": "singlet", "in_PBE0-D3(BJ)": {"bond_lengths_Å": {"H–H": [0.74]}, "atoms_Å": "H 0.000 0.000 0.000; H -0.017 0.678 -0.309"}}], "relaxed_again_in_plane_waves": {"method": "From the same search, relaxed in rev-vdW-DF2 with the spin held, and with vibrations by finite differences. Its entropy is harmonic, at 1 bar, with softer modes raised to 50 cm⁻¹.", "species": [{"species": "CH2CHNH2", "in_rev-vdW-DF2": {"spin": "singlet", "entropy_at_298_K_J_per_mol_K": 261, "wavenumbers_cm⁻¹_(imaginary_as_negative)": "356 459 546 676 772 933 960 1049 1253 1296 1407 1598 1656 3059 3066 3159 3453 3558"}}]}, "notes_on_the_results": {"doubts": ["The total lacks CH2CHNH2 → C2H2 + NH3, which has no rate but may be faster.", "The total lacks CH2CHNH2 → CH2CNH + H2, which has no rate but may be faster."]}, "run_times": ["search over shapes, conformers and spins, with the learned potential OrbMol-v2, 8 runs (2 to 8 atoms): 10 to 28 s each on 4 vCPUs (AMD EPYC, Intel Xeon).", "rev-vdW-DF2 relaxations and vibrations in plane waves, in the DFT code (8 atoms): 375 s on 8 vCPUs (AMD EPYC).", "single points in four functionals in plane waves, in the DFT code, 10 runs (1 to 8 atoms): 43 to 130 s each on 8 vCPUs (AMD EPYC).", "PBE0-D3(BJ) relaxations and vibrations, in the DFT code, 9 runs (1 to 8 atoms): 3 to 58 s each on 4 vCPUs (AMD EPYC).", "single points in four functionals, with PBE0's charges and bond orders, in the DFT code, 9 runs (1 to 8 atoms): 4 to 29 s each on 4 vCPUs (AMD EPYC).", "survey of the ways to fall apart, with the learned potential OrbMol-v2 (8 atoms): 25 s on 4 vCPUs (Intel Xeon).", "CCSD(T) in a triple-zeta basis, and MP2 in a quadruple-zeta one, in the DFT code (8 atoms): 8 s on 8 vCPUs (AMD EPYC).", "CCSD(T) in a triple-zeta basis, and MP2 in a quadruple-zeta one, in the DFT code, 8 runs (1 to 7 atoms): 2 to 24 s each on 4 vCPUs (AMD EPYC).", "search for a saddle point, with the learned potential OrbMol-v2, 2 runs (8 atoms): 138 to 172 s each on 4 vCPUs (Intel Xeon)."]}